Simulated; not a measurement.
{"formula": "K4ZnP2", "space_group": "R-3m", "property": "Seebeck coefficient against doping and temperature", "of": {"carriers": "holes"}, "method": {"name": "Boltzmann equation at a constant relaxation time, on r²SCAN's bands with spin–orbit coupling and without rVV10", "program": "The DFT code and BoltzTraP2 26.3.1", "known_error": "In our only tests with gaps over 1 eV in r²SCAN, on three oxides and TiCoSb, whose gaps reach 2.2 eV, it fell short of all 14 measured coefficients, typically by a third. Our checks add no k-points between the lines that a note describes, so a value can occasionally be off by several times what they show, above all where many bands cross near an edge, as in a supercell."}, "notes": ["Each mass is that of one parabolic band with as many holes and the same conductivity or Seebeck coefficient.", "The values without an axis are for grains of all orientations side by side.", "While one sign of carrier conducts, the coefficient depends on how the relaxation time changes with energy, and not on its length. The second set of values has scattering in proportion to the density of states, which in doped crystals missed measurements by more, nearly always falling short, and sometimes had the wrong sign.", "Doping only moves the Fermi level in the static crystal's bands, which is crude at 10²¹ per cm³. Phonon drag and polarons are left out, and whether the crystal can be so doped or so heated isn't calculated.", "The remaining notes are on the crystal's structure and ground state.", "The gap in r²SCAN+rVV10 is typically 20 to 30% too narrow, by our tests."], "caution": "Some of these results are doubtful; see the notes after them.", "values": {"net_doping_per_cm3": [1e+18, 1e+19, 1e+20, 1e+21], "seebeck_coefficient_microvolt_per_K": {"300 K": [762, 564, 365, 167], "600 K": [803, 604, 406, 205], "900 K": [762, 622, 424, 223]}, "seebeck_coefficient_with_scattering_by_density_of_states_microvolt_per_K": {"300 K": [758, 560, 363, 178], "600 K": [846, 648, 450, 255], "900 K": [-465, 623, 470, 271]}, "seebeck_coefficient_by_axis_microvolt_per_K": {"a": {"300 K": [762, 563, 365, 166], "600 K": [803, 604, 406, 205], "900 K": [781, 622, 424, 222]}, "c": {"300 K": [773, 575, 376, 175], "600 K": [799, 601, 402, 199], "900 K": [494, 628, 434, 235]}}, "conductivity_over_relaxation_time_1e18_per_ohm_m_s": {"300 K": [0.0064, 0.064, 0.63, 5.7], "600 K": [0.0044, 0.044, 0.44, 4.1], "900 K": [0.0037, 0.036, 0.36, 3.4]}, "conductivity_over_relaxation_time_by_axis_1e18_per_ohm_m_s": {"a": {"300 K": [0.009, 0.09, 0.89, 8.0], "600 K": [0.0063, 0.063, 0.62, 5.8], "900 K": [0.0052, 0.051, 0.51, 4.8]}, "c": {"300 K": [0.0011, 0.011, 0.11, 0.99], "600 K": [0.00075, 0.0075, 0.074, 0.69], "900 K": [0.00075, 0.0061, 0.061, 0.58]}}, "undoped_seebeck_coefficient_microvolt_per_K": {"900 K": -690}, "undoped_seebeck_coefficient_with_scattering_by_density_of_states_microvolt_per_K": {"900 K": -713}, "undoped_seebeck_coefficient_by_axis_microvolt_per_K": {"a": {"900 K": -652}, "c": {"900 K": -758}}, "undoped_conductivity_over_relaxation_time_1e18_per_ohm_m_s": {"900 K": 0.0033}, "undoped_conductivity_over_relaxation_time_by_axis_1e18_per_ohm_m_s": {"a": {"900 K": 0.0031}, "c": {"900 K": 0.0036}}, "undoped_carriers_of_each_sign_per_cm3": {"900 K": 3.8e+16}, "fermi_level_below_the_valence_band_top_eV": {"300 K": [-0.18, -0.12, -0.06, 0.01], "600 K": [-0.4, -0.28, -0.17, -0.04], "900 K": [-0.64, -0.46, -0.28, -0.09]}, "conductivity_mass_in_electron_masses": {"300 K": [4.4, 4.4, 4.5, 5.0], "600 K": [6.4, 6.4, 6.4, 6.9], "900 K": [7.8, 7.8, 7.9, 8.3]}, "seebeck_mass_in_electron_masses": {"300 K": [8.0, 8.0, 7.9, 7.2], "600 K": [5.5, 5.5, 5.4, 5.0], "900 K": [4.2, 4.2, 4.2, 3.9]}, "highest_power_factor_over_relaxation_time_1e10_W_per_m_K2_s": {"300 K": 16, "600 K": 17, "900 K": 17}, "doping_at_that_power_factor_per_cm3": {"300 K": 8e+20, "600 K": 1e+21, "900 K": 1e+21}, "seebeck_coefficient_at_that_power_factor_microvolt_per_K": {"300 K": 187, "600 K": 205, "900 K": 223}, "gap_of_these_bands_eV": 1.39}, "structure": {"cell": {"a": 5.591, "c": 25.972}, "sites": [["K", "6c", 0, 0, 0.2084], ["K", "6c", 0, 0, 0.384], ["Zn", "3a", 0, 0, 0], ["P", "6c", 0, 0, 0.0844]], "relaxed_in": "r²SCAN+rVV10", "starting_structure": "a measured one from the Crystallography Open Database"}, "ground_state": {"method": "r²SCAN+rVV10", "program": "dft", "energy_above_hull_meV_per_atom": 0, "magnetic_order": "none"}, "notes_on_the_results": {"notes": ["The undoped crystal's own electrons and holes change the coefficient by 10 μV/K or more up to 10¹⁸ per cm³ at 900 K, and the second set's often at heavier doping and lower temperature too. Those values hang on the gap, and on giving electrons and holes the same relaxation time. r²SCAN usually makes a gap too narrow. HSE06 gives these bands a gap of 1.69 eV.", "The bands have a gap of 1.39 eV, against a gap of 1.39 eV without spin–orbit coupling.", "Within 0.3 eV of their top, the valence bands have maxima at the zone-boundary point k = (0, 0.5, 1) (3 valleys) and at Γ (one valley, 0.09 eV lower). Here k is in the reciprocal axes of the conventional cell. Valleys with a barrier of under 15 meV between them count as one. Where two bands cross, the interpolation can make the crossing look like a valley.", "The sums count the calculated bands' states within 1.2 eV of the band edges, with BoltzTraP2's limit on the Fermi function's argument (fd._FD_XMAX) set to 60. For the second set, our script finds the mean squared velocity at each energy in bins of 0.005 meV, on up to eight randomly shifted k-meshes.", "BoltzTraP2 interpolated the bands from 312 k-points that symmetry leaves distinct, and misses further points near the edges by about 1 meV. The crystal's lattice planes lie up to 8.7 Å apart, so each k-point near a band edge was put on a line of 16 across the zone, at right angles to those planes. As a check, the sums were repeated with lines of half as many, and with a Fourier series that is smoother from one line to the next, each time with other random shifts. That changes the given tables of Seebeck coefficients and conductivities by 1% or less, with a coefficient's size taken as at least 86 μV/K and at most 500.", "The undoped values hang on the gap, and the coefficient above all on the assumption that electrons and holes have the same relaxation time. At 900 K they hold only for a perfect crystal, since a real one's defects can outnumber so few carriers. At 300 and 600 K so few carriers cross the gap that they aren't given.", "The highest power factor is sought among the dopings of 10¹⁷ to 10²¹ per cm³ that give the coefficient the carriers' own sign, and leave the Fermi level within 0.5 eV of the gap. At 600 and 900 K it is still rising at one of those limits."]}, "run_times": {"this_property": ["r²SCAN single point, 2 runs (7 atoms): 6 s (49 k-points) and 10 s (196 k-points) on 4 vCPUs (AMD EPYC).", "r²SCAN single point with band energies, 2 runs (7 atoms, 49 k-points): 6 s (bands at 8 k-points) and 8 s (bands at 36 k-points) on 4 vCPUs (AMD EPYC).", "r²SCAN+SOC single point with band energies, 3 runs (7 atoms, 49 k-points): from 6 s (bands at 22 k-points) to 11 s (bands at 92 k-points) on 16 vCPUs (AMD EPYC), summing to 25 s.", "r²SCAN+SOC single point with band energies (7 atoms, 49 k-points, bands at 212 k-points): 2.1 min on 4 vCPUs (Intel Xeon).", "BoltzTraP2, band interpolation and Boltzmann transport, 3 runs (7 atoms, 7 bands): from 8 s to 11 s (both of those: 312 irreducible k-points) on 4 vCPUs (AMD EPYC), summing to 28 s.", "BoltzTraP2, band interpolation and search for valleys (7 atoms, 7 bands, 106 irreducible k-points): 2 s on 4 vCPUs (Intel Xeon).", "Together these used 19 vCPU-minutes."]}}